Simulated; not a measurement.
{"formula": "CaNF", "space_group": "C2/m", "property": "band gap and magnetic moments under pressure", "method": {"name": "r²SCAN, from cells of slightly less and more volume with the shape and atoms relaxed, at 0 K", "program": "dft", "known_error": "In our tests of r²SCAN on nine mostly stiff crystals without moments, the gap's dE/d ln V was on average 1.0 eV from the measured one and its dE/dP 7 meV per GPa, though a soft crystal's error per GPa can be many times that, and those tests say nothing of a magnet's slopes."}, "notes": ["The remaining notes are on the crystal's structure and ground state.", "Where the moments lie on non-metals, the gap in r²SCAN can be far narrower than a hybrid functional's.", "r²SCAN can choose the wrong magnetic order, or give one to a crystal that really has none."], "structure": {"cell": {"a": 6.088, "b": 4.314, "c": 6.21, "beta": 91.29}, "sites": [["Ca", "4i", 0.1805, 0, 0.7526], ["N", "4g", 0, 0.3532, 0], ["F", "4i", 0.1918, 0, 0.3774]], "relaxed_in": "r²SCAN", "starting_structure": "a calculated one from the Alexandria database"}, "values": {"gap_slope_with_pressure_meV_per_GPa": -32.0, "gap_slope_with_log_volume_eV": 2.44, "least_direct_gap_slope_with_log_volume_eV": 2.03, "log_moment_slope_with_log_volume": 0.28, "hydrostatic_bulk_modulus_GPa": 76.1}, "ground_state": {"method": "r²SCAN", "program": "dft", "energy_above_hull_meV_per_atom": 68, "band_gap_eV": 0.87, "magnetic_order": "antiferromagnetic"}, "notes_on_the_results": {"notes": ["With 2% less and more volume (steps of 0.02 in ln V), and the shape and atoms relaxed, in the same magnetic order, the pressure changes by +1.58 and −1.46 GPa, which is a bulk modulus of 76.1 GPa. Each 1% of volume changes a by 0.55%, b by 0.24% and c by 0.22%, and the angles too.", "The r²SCAN gap changes by −50 meV when squeezed and by +47 meV when stretched, so dE/d ln V is 2.44 eV and dE/dP is −32.0 meV per GPa.", "The least direct gap changes by −42 meV when squeezed and by +40 meV when stretched, so its dE/d ln V is 2.03 eV and its dE/dP is −26.7 meV per GPa.", "The integral of the spin density's size, which is 0.31 μB per atom, changes by −0.57% when squeezed and by +0.54% when stretched, so d ln m/d ln V is 0.28."]}, "run_times": {"this_property": ["r²SCAN relaxation in a fixed cell, 7 runs (12 atoms, 243 k-points, spin-polarised): from 8 s (1 step) to 17 s (4 steps) on 16 vCPUs (AMD EPYC), summing to 96 s.", "r²SCAN single point with band energies, 3 runs (12 atoms, 243 k-points, bands at 67 k-points, spin-polarised): 9 to 13 s each on 16 vCPUs (AMD EPYC), summing to 33 s.", "Together these used 34 vCPU-minutes."]}}